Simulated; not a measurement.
{"property": "local vibrational modes of a defect", "host": "bulk 2H-MoS₂", "formula": "MoS2", "defect": "C on a site of S paired with Re on a site of Mo", "symbol": "C_S–Re_Mo", "charge": "-1", "space_group_of_the_host": "P6_3/mmc", "series": ["Local modes of C on a site of S paired with another defect, in bulk 2H-MoS₂", "Local modes of C_S–Re_Mo in bulk 2H-MoS₂, by charge", "Local modes of C_S–Re_Mo(-1) across hosts"], "method": "Every value is calculated by DFT, and not measured, in the plane-wave PAW program VASP 6.6.1, and is in the meta-GGA r²SCAN unless it's under another method's name. The cell has 72 sites, on the measured lattice (Physical Review B 65, 0921051, 2002), with one mean-value k-point, a cutoff of 500 eV and the PAW files C_GW_new, Mo_sv_GW, Re_pv and S_GW. Its charge has a uniform background, and its forces no correction for that. Each run began with a rough one in PBEsol, from neutral atoms, whose mismatch in charge can set off a BRMIX warning there. The form and spin that it starts from were the lowest at this charge in HSE06, in a search of many sites, shapes and spins in our DFT code, on an earlier build, in which this charge is stable for some Fermi levels. That leaves out states whose carrier spreads into the host's bands. Such a search misses a lower form in about 4% of cases. r²SCAN relaxed that start, and moved the light atom (C#1) by ±0.02 Å along three axes. The other force constants began as the perfect supercell's in r²SCAN, with guessed springs for new bonds. Those that a local mode needs were then calculated, by further moves along it, until at least 95% of it lay along calculated moves. That analysis is by our own code. To compare methods, the screened hybrid HSE06 and the GGAs PBEsol and RPBE were each set to relax the defect in that cell, and to move it there along the highest of those modes, up to three (only the highest of a degenerate set), allowing for a small change in their shape. All keep that one lattice. Each method's own would change its values. There is no dispersion term, spin–orbit coupling, temperature or zero-point expansion of the lattice.", "lab_check": "For modes of heavier atoms, r²SCAN passed a check against 45 measured lines in semiconductors, with none in an oxide. It found no mode for one. Its harmonic values of the rest were 2.0% off on average and 9% at worst, and its changes between defects in one host were 8% off, with the right sign in 269 of the 270 that were over 3%. HSE06 was about 2% off, and PBEsol and RPBE 3 to 4% too low. Over both H and heavier atoms, 45 isotope shifts were 4.6% off. Most of the measured lines were read in abstracts, reviews and tables, and no mode in a gap of the host's bands was among them.", "known_error": "In 95 defects in oxides, nitrides and other crystals with wide gaps, a cell of about twice this size changed local modes by 0.5% on average and 2.6% at most, but for one that relaxed otherwise. A 2×2×2 k-mesh changed those of about 120 defects by 0.2% on average and 3% at most. Harder PAW files at 950 eV changed 115 defects' modes by 0.5% on average and 7% at most. Moving every atom changed three defects' by at most 0.2%. A mode near a band's edge can count as local in one cell and not in another, and one can be missed if it's weakly localised, above all in a gap, or if it lies mostly on a displaced neighbour. Under 1,000 cm⁻¹ HSE06's values, which come from its forces, are now and then rough. ", "definitions": "A local mode here lies outside the perfect crystal's phonon bands (over 1% above their top, or in a gap and 2.5% clear of them), and has at least 30% of its kinetic energy on the light atoms and their neighbours. The defect's other atoms may have modes of their own, which are given apart, and only where they were calculated and lie over 2% above the bands. The point group is that of the atoms within about 3 Å of the defect, to 0.05 Å. Modes that it makes degenerate are given as one, at their mean, since the cell's shape and its k-points can split them, and can lower the point group too. Wavenumbers are harmonic unless they're called anharmonic, and are for each element's commonest isotope. Whether a mode shows in infrared absorption or Raman scattering isn't calculated. A light atom's force constants and own wavenumbers are with every other atom held, along its three principal axes, and aren't lines of a spectrum. Its quartiles are those of the wavenumbers among which its kinetic energy along that axis is shared once all atoms move. Inside the host's bands these are rough, since they rest mostly on the perfect crystal's force constants, and are no sharp lines. A small v is a vacancy.", "structure_in_r²SCAN": {"shape": "One C lies 0.50 Å from a 3-fold site of S, with 1 Re at 1.98 Å and 2 Mo at 2.05 Å. One Re lies on a 6-fold site of Mo, with 1 C at 1.98 Å, 5 S at 2.40 to 2.41 Å and 2 Mo at 2.97 Å. Those two atoms are 1.98 Å apart.", "point_group": "Cs", "atoms_Å": {"C#1": "0.000 0.000 0.000", "Re#2": "-0.001 -1.682 1.035", "Mo#3": "1.516 0.869 1.070", "Mo#4": "-1.518 0.868 1.069"}, "largest_force_left_eV/Å": 0.006}, "electrons_in_r²SCAN": {"net_spin_μB": 0, "least_gap_within_one_spin_at_the_k_point_eV": 0.77, "energies_of_other_net_spins_above_it_unrelaxed_eV": {"2 μB": 0.71}}, "top_of_the_host's_phonon_bands_in_r²SCAN": "476 cm⁻¹, from the force constants of a perfect cell of 120 sites. Those lack the long-range field of the longest longitudinal optical waves, which may lie higher, or in a gap. Without that field a gap among the optical bands can also close, and a mode in it then isn't listed.", "local_modes": [{"r²SCAN_wavenumber_cm⁻¹": 633, "degeneracy": 1, "lies": "33% above the host's phonon bands", "motion": "It mainly stretches Re#2–C#1.", "shares_of_its_kinetic_energy": {"C#1": 0.94}, "moves_for_a_longest_of_1": {"C#1": "0.01 0.84 -0.54"}, "changes_of_bonds_with_those_moves": {"C#1–Re#2": 1.03}, "direction_of_C#1's_move": "57° from the c axis", "isotopes_in_r²SCAN": [{"change": "¹³C in place of ¹²C at C#1", "wavenumber_cm⁻¹": 609, "shift_cm⁻¹": -23.5}], "by_method_cm⁻¹": {"r²SCAN": 633, "HSE06": 649, "PBEsol": 632, "RPBE": 620}, "methods'_range_as_%_of_their_mean": 4.7}, {"r²SCAN_wavenumber_cm⁻¹": 600, "degeneracy": 1, "lies": "26% above the host's phonon bands", "shares_of_its_kinetic_energy": {"C#1": 0.94}, "moves_for_a_longest_of_1": {"C#1": "-1.00 -0.01 -0.03"}, "changes_of_bonds_with_those_moves": {"C#1–Mo#4": -0.76, "C#1–Mo#3": 0.8}, "direction_of_C#1's_move": "88° from the c axis", "isotopes_in_r²SCAN": [{"change": "¹³C in place of ¹²C at C#1", "wavenumber_cm⁻¹": 578, "shift_cm⁻¹": -22.2}], "by_method_cm⁻¹": {"r²SCAN": 600, "HSE06": 606, "PBEsol": 594, "RPBE": 586}, "methods'_range_as_%_of_their_mean": 3.4}, {"r²SCAN_wavenumber_cm⁻¹": 587, "degeneracy": 1, "lies": "23% above the host's phonon bands", "shares_of_its_kinetic_energy": {"C#1": 0.9, "Mo#4": 0.02, "Mo#3": 0.02}, "moves_for_a_longest_of_1": {"C#1": "0.03 -0.56 -0.83", "Mo#3": "0.03 0.04 0.03", "Mo#4": "-0.03 0.04 0.03"}, "changes_of_bonds_with_those_moves": {"C#1–Mo#4": 0.75, "C#1–Mo#3": 0.7}, "direction_of_C#1's_move": "34° from the c axis", "isotopes_in_r²SCAN": [{"change": "¹³C in place of ¹²C at C#1", "wavenumber_cm⁻¹": 566, "shift_cm⁻¹": -20.6}], "by_method_cm⁻¹": {"r²SCAN": 587, "HSE06": 597, "PBEsol": 578, "RPBE": 570}, "methods'_range_as_%_of_their_mean": 4.7}], "light_atoms_in_r²SCAN": [{"atom": "C#1", "neighbours_Å": {"Re#2": 1.975, "Mo#4": 2.049, "Mo#3": 2.05}, "principal_axes": [{"axis": "-0.01 -0.89 0.46", "force_constant_eV/Å²": 16.9, "own_wavenumber_cm⁻¹": 619, "quartiles_cm⁻¹": [630, 630, 630]}, {"axis": "1.00 0.00 0.02", "force_constant_eV/Å²": 15.1, "own_wavenumber_cm⁻¹": 585, "quartiles_cm⁻¹": [600, 600, 600]}, {"axis": "-0.02 0.46 0.89", "force_constant_eV/Å²": 14.0, "own_wavenumber_cm⁻¹": 563, "quartiles_cm⁻¹": [590, 590, 590]}]}], "bonds_by_method_Å": {"C#1–Re#2": {"r²SCAN": 1.975, "HSE06": 1.954, "PBEsol": 1.976, "RPBE": 1.99}}, "host_crystal": {"primitive_cell_Å": ["3.1690 0.0000 0.0000", "-1.5845 2.7444 0.0000", "0.0000 0.0000 12.3240"], "supercell_matrices": {"72 sites": [[2, 4, 0], [2, -2, 0], [-1, 0, -1]]}}, "run_times": ["r²SCAN relaxation, force constants and local modes, in VASP, in the small cell (72 atoms): 3,311 s on 16 vCPUs (AMD EPYC).", "HSE06 relaxation and displacements, in VASP, in the small cell (72 atoms): 8,044 s on 32 vCPUs (AMD EPYC).", "PBEsol relaxation and displacements, in VASP, in the small cell (72 atoms): 892 s on 16 vCPUs (AMD EPYC).", "RPBE relaxation and displacements, in VASP, in the small cell (72 atoms): 919 s on 16 vCPUs (Intel Xeon).", "r²SCAN single point at another spin, in VASP, in the small cell (72 atoms): 413 s on 16 vCPUs (AMD EPYC)."]}